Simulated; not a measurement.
{"fragment": "CH2CCHC", "formula": "C4H3", "face": "RuAl(110)", "about": "Part of a network of reactions for the thermal atomic layer deposition of RuAl on itself. The slab was cut from the crystal at rev-vdW-DF2's lattice (a = 2.993 Å), and is 6.3 Å thick, with its lowest 50% of atoms held and Al and Ru outermost. In rev-vdW-DF2 its surface energy is 42% above that of the lowest face that was tried, (100), at chemical potentials midway between those of the film's equilibria with its two neighbouring solids. In rev-vdW-DF2's tests of this slab with Cl, CO and an adatom, a finer k-mesh than the energies' moved an energy of adsorption by up to 0.007 eV (0.4%), a wider cell (where the site was the same) by 0.01 eV (0.6%), and more held layers by 0.05 eV (2.7%), where the percentages are of those energies' mean size. The clean slab has no moment in rev-vdW-DF2, but r²SCAN+rVV10 has a magnetic state that is 1 meV an atom lower, which isn't used.", "method": "Plane-wave PAW DFT. rev-vdW-DF2 made the structures and vibrations, from starts that learned potentials proposed, and r²SCAN+rVV10, optB88-vdW and RPBE are single points on those structures. optB88-vdW is close kin to rev-vdW-DF2, so their agreement shows little, and RPBE has no dispersion, so it binds large fragments too weakly. A star marks what is adsorbed. Each fragment is alone in its cell on a clean face, where a film that grows is crowded and rough. Energies are electronic, with no zero-point energy unless they say so. The slab is Al32Ru32, with its lowest 32 atoms held, in a cell of 1.01 nm² by 22.5 Å, with a dipole correction. Its k-mesh is 2×2 shifted for structures and 3×3 for energies, which are extrapolated from a Gaussian smearing of 0.2 eV. Each energy had a search for lower electronic states. rev-vdW-DF2's also tested for a magnet, and the other methods have spin only where it found one. Free molecules and solids were relaxed in rev-vdW-DF2 too, in cells and meshes of their own, and each method has one cutoff for them and the slab. Atoms count as bonded within 1.22 times the sum of their covalent radii plus 0.1 Å, and hollows of different stacking aren't told apart. Wavenumbers are with the slab held still, so by the reduced mass the stretch of a bond to one of its atoms is too low, by up to about half where that atom is much the lighter.", "search": "The learned potential PET-MAD relaxed 112 starts, which were made by docking it at random sites. It then tried 64 changes to the lowest. Another learned potential relaxed 144 more starts. DFT relaxed 5 of the proposed structures.", "known_errors": ["Against 9 binding energies of H, O and small molecules on Ru, Rh and Ir, derived from measurements, the mean absolute error was 0.33 eV (29% of the mean size) in rev-vdW-DF2, 0.49 (43%) in r²SCAN+rVV10, 0.33 (29%) in optB88-vdW and 0.29 (25%) in RPBE. In rev-vdW-DF2, all of them were too strong. RPBE's error is mostly that of NH₃ and two alkanes, which it binds too weakly or not at all. In rev-vdW-DF2, 7 differences between them of over 0.2 eV (0.61 on average) were 25% off, and 100% had the right sign. So rev-vdW-DF2 missed our pass mark (0.2 eV and 25%, with differences under 50% off and 85% right in sign). Trends between faces are barely tested. No measured case had a halogen, a precursor or a large ligand, or was on Mo or a compound.", "A random 75 early fragments were searched again, about three times as hard and from another seed. In rev-vdW-DF2 that found a state over 0.1 eV lower (3% of a mean formation energy) in 6 of them, by at most 0.8 eV. The larger ones among them had had about 50 to 65 starts on PET-MAD, where later ones have 112."], "first_starts_that_became_something_else_on_PET-MAD": {"CH2CCC* + H*": 1}, "formation_energy_eV": {"reaction": "4 CH4(g) → CH2CCHC* + 6.5 H2(g)", "rev-vdW-DF2": 4.26, "r²SCAN+rVV10": 4.66, "optB88-vdW": 4.39, "RPBE": 5.57, "range": "1.31 eV, 28% of their mean size (0.40 eV without RPBE)", "signs": "agree"}, "in_rev-vdW-DF2": {"bonded": "C to 2 Al and 2 Ru; C to 1 Ru (×2); C to 2 Ru", "bonds_to_the_slab_Å": {"C1–Ru(s)": [2.02, 2.25], "C1–Al(s)": [2.09, 2.09], "C2–Ru(s)": [2.25], "C4–Ru(s)": [2.09, 2.17], "C5–Ru(s)": [2.21]}, "own_bonds_Å": {"C1–C2": 1.43, "C2–H3": 1.1, "C2–C4": 1.43, "C4–C5": 1.42, "C5–H6": 1.1, "C5–H7": 1.09}, "bader_charge_e": -1.54, "bader_charges_e": {"C1": -1.11, "C2": -0.05, "H3": 0.07, "C4": -0.38, "C5": -0.13, "H6": 0.04, "H7": 0.02}, "work_function_eV": {"clean": 4.91, "with_it": 4.56}, "d_band_centre_of_the_bonded_atoms_when_clean_eV": -0.83, "largest_move_of_a_slab_atom_Å": 0.31, "wavenumbers_cm-1": "135 210 244 305 342 384 426 487 608 660 826 864 949 989 1137 1235 1379 1440 2984 3007 3049", "poses_and_their_eV_above_it_on_the_structures_mesh": [["C to 2 Al and 2 Ru; C to 1 Ru (×2); C to 2 Ru", 0.0], ["C to 1 Al and 2 Ru; C to 1 Ru (×2); C to 2 Al and 1 Ru", 0.03], ["C to 1 Al and 2 Ru (×2); C to 1 Al; C to 1 Ru", 0.19]], "structure_Å": "C1 0.00 0.00 1.05; C2 -1.03 0.17 2.03; H3 -0.84 0.64 3.00; C4 -2.37 -0.17 1.65; C5 -3.61 -0.47 2.28; H6 -3.61 -1.27 3.03; H7 -4.35 0.31 2.49; Al(s) 0.92 1.54 -0.01; Al(s) -1.01 -1.39 -0.14; Ru(s) 1.51 -0.96 0.12; Ru(s) -1.66 1.21 0.13; Ru(s) -3.49 -1.13 0.17"}, "run_times": ["a search for a fragment's poses with the learned potential PET-MAD (71 atoms): 361 s on 16 vCPUs (AMD EPYC).", "relaxations with a learned potential, and not DFT (71 atoms): 9 s on one shared H100.", "rev-vdW-DF2 relaxation of a slab, 6 runs (64 to 71 atoms): 22 to 116 s each on 16 vCPUs (AMD EPYC, Intel Xeon).", "rev-vdW-DF2 single point on a slab, with a search for lower electronic states, 4 runs (64 to 71 atoms): 40 to 566 s each on 16 vCPUs (Intel Xeon).", "r²SCAN+rVV10 single point on a slab, with a search for lower electronic states, 2 runs (64 to 71 atoms): 60 to 233 s each on 16 vCPUs (AMD EPYC, Intel Xeon).", "optB88-vdW single point on a slab, with a search for lower electronic states, 2 runs (64 to 71 atoms): 61 to 127 s each on 16 vCPUs (Intel Xeon).", "RPBE single point on a slab, with a search for lower electronic states, 2 runs (64 to 71 atoms): 22 to 25 s each on 16 vCPUs (AMD EPYC, Intel Xeon).", "rev-vdW-DF2 force constants of an adsorbate by finite differences in the DFT code, 2 runs (71 atoms): 165 to 205 s each on 16 vCPUs (AMD EPYC)."]}